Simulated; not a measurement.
{"formula": "BaHf2F11", "space_group": "Ibam", "property": "surface energy and work function", "of": {"face": "(0 1 0)", "termination": "half a plane of BaF, with 2 F at 0.85 Å beneath it as cut"}, "method": {"name": "r²SCAN on a slab", "program": "dft", "known_error": "In our r²SCAN tests on four faces of Fe and Ni, work functions were 0.25 to 1.0 eV too low, and Fe's mean surface energy matched measurement; other magnets' are untested."}, "notes": ["The slab was started in the crystal's magnetic order, and no other was tried at the face.", "The surface stress is rough: in our test on one face of a metal, it went from 0.8 to 1.9 N/m with the mesh and the thickness.", "The cut leaves half of one plane on each side, and a face that ends in a whole plane can have very different values.", "The cut breaks 8.4 Ba–F (2.66 Å) and 2.1 Hf–F (2.11 Å) bonds per nm², for the two new faces together.", "The slab is bare and stoichiometric. A learned potential (PET-OMat) chose its cut and starting positions, from which r²SCAN relaxed it, with its middle held. A reconstruction may have been missed, and no other thickness was tried.", "The values leave out spin–orbit coupling.", "The remaining notes are on the crystal's structure and ground state.", "r²SCAN can give a metal moments that are too large, or that the real one lacks, and can choose the wrong order."], "caution": "Some of these results are doubtful; see the notes after them.", "structure": {"cell": {"a": 7.806, "b": 10.411, "c": 12.194}, "sites": [["Ba", "4a", 0, 0, 0.25], ["Hf", "8j", 0.1269, 0.3214, 0], ["F", "4d", 0.5, 0, 0], ["F", "8j", 0.1351, 0.718, 0], ["F", "16k", 0.1002, 0.1945, 0.1234], ["F", "16k", 0.2471, 0.0813, 0.3833]], "relaxed_in": "r²SCAN", "starting_structure": "a calculated one from the Alexandria database", "slab": {"atoms": 56, "thickness_A": 10.4, "surface_cell": {"a": 7.81, "b": 12.19, "gamma": 90.0}}}, "values": {"surface_energy_J_per_m2": 0.34, "work_function_eV": 8.16, "tensile_surface_stress_averaged_over_directions_N_per_m": 0.1, "outer_atoms_move_out_from_slab_middle_A": {"Ba": -0.39, "F": -0.16}}, "ground_state": {"method": "r²SCAN", "program": "dft", "energy_above_hull_meV_per_atom": 106, "magnetic_order": "ferromagnetic", "kind_of_order_is_decided_in_this_method": false}, "notes_on_the_results": {"notes": ["Relaxing moves F atoms by up to 1.5 Å, so the values are of a face that has rearranged, and may no longer end as it was cut.", "Relaxed in a learned potential, the crystal itself gains a little by distorting, which may have lowered this surface energy by up to 0.03 J/m².", "The atoms of so soft a crystal can stay where the learned potential left them, with forces under the limit, so the outer atoms' moves are unsure.", "Another cut of this face gives 0.29 J/m².", "The remaining notes are on the crystal's structure and ground state.", "The magnetic order is undecided, since a rougher run with opposed spins, which are slight within the atomic spheres, ended near or below parallel spins and wasn't followed up.", "The ground state's Fermi level lies about 0.1 eV below a gap of about 7.5 eV, with 2 holes between them for every 28 atoms. The crystal's carriers and moments are those of holes in its anions' p bands. A functional without exact exchange spreads such holes too far, and so can a hybrid on the same symmetric structure. A real crystal would probably trap them, on single anions or in bonds between two, and not be a magnetic metal."]}, "run_times": {"this_property": ["The learned potential PET-OMat, first guess at the structure, which DFT may not use (28 atoms): 10 s on 4 vCPUs (AMD EPYC).", "The learned potential PET-OMat, screening and relaxations of candidate slabs, 6 runs: from 14 s (at most 96 atoms) to 16 min (at most 96 atoms, 11 faces) on 16 vCPUs, summing to 39 min.", "r²SCAN relaxation in a fixed cell, 4 runs (spin-polarised, cell with vacuum): from 3.0 min (56 atoms, 15 k-points, 22 steps) to 39 min (112 atoms, 9 k-points, 12 steps) on 16 vCPUs, summing to 81 min.", "r²SCAN single point, 7 runs (spin-polarised): from 2.3 min (28 atoms, 462 k-points) to 36 min (112 atoms, 20 k-points, cell with vacuum) on 16 vCPUs, summing to 72 min.", "r²SCAN single point with band energies (56 atoms, 35 k-points, bands at 14 k-points, spin-polarised, cell with vacuum): 4.6 min on 16 vCPUs (Intel Xeon).", "Together these used 53 vCPU-hours.", "These runs were for 4 cuts of its faces together."]}}